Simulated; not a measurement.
{"series": "Ions by the loss of X from SiOFX, in the gas", "what_changes": "the ligand X", "about": "These values are gathered from the members' own records, and the series may have further members that aren't given here. A pair of members is compared in the methods that have both. The methods disagree on it if two put it in opposite orders, each by more than any stated margin, and it's otherwise too close to tell if one is within that margin. Signs are counted likewise. A percentage is null where the mean size is within the margin. Agreement between methods doesn't show that they're right.", "quantities": [{"quantity": "the threshold at 0 K of dissociative attachment, with the electron on what is lost, in eV", "methods_and_checks": ["A threshold is the least energy that an electron has to bring for the parts at rest, with no barrier or resonance calculated, and a negative one means that the step gives out energy. Single points in PySCF, in a triple-zeta basis with diffuse functions (quadruple zeta for CCSD(T)), on ωB97X-D3(BJ) structures, with a shared spin–orbit shift and, unless the value is vertical, zero-point energy. A member may never have been made. Each ion has the lowest form that any start reached. Other isomers weren't searched for, and may lie lower. Thresholds of attachment aren't checked against measurements."], "members": [{"member": "e⁻ + Si(O)MeF → SiOF + CH3⁻ (X = Me)", "ωB97M-V": 3.76, "PBE0-D3(BJ)": 3.76, "r²SCAN-D4": 3.62, "B2GP-PLYP-D3(BJ)": 3.75, "CCSD(T)": 3.72}, {"member": "e⁻ + SiOFBr → SiOF + Br⁻ (X = Br)", "ωB97M-V": 0.39, "PBE0-D3(BJ)": 0.37, "r²SCAN-D4": 0.31, "B2GP-PLYP-D3(BJ)": 0.39, "CCSD(T)": 0.4}, {"member": "e⁻ + SiOF(OH) → SiOF + OH⁻ (X = OH, hydroxo)", "ωB97M-V": 3.61, "PBE0-D3(BJ)": 3.55, "r²SCAN-D4": 3.5, "B2GP-PLYP-D3(BJ)": 3.54, "CCSD(T)": 3.59}], "agreement": {"margin": 0.05, "all methods": {"on_each_member's_sign": {"agree": 3, "disagree": 0}, "on_each_pair's_order": {"agree": 3, "disagree": 0}}, "PBE0-D3(BJ) against ωB97M-V": {"on_each_member's_sign": {"agree": 3, "disagree": 0}, "on_each_pair's_order": {"agree": 3, "disagree": 0}, "mean_difference": -0.0267, "mean_absolute_difference_as_percent_of_the_mean_size": 1.0, "mean_absolute_difference_in_changes_between_members_as_percent_of_their_mean_size": 1.8}, "r²SCAN-D4 against ωB97M-V": {"on_each_member's_sign": {"agree": 3, "disagree": 0}, "on_each_pair's_order": {"agree": 3, "disagree": 0}, "mean_difference": -0.11, "mean_absolute_difference_as_percent_of_the_mean_size": 4.3, "mean_absolute_difference_in_changes_between_members_as_percent_of_their_mean_size": 1.8}, "B2GP-PLYP-D3(BJ) against ωB97M-V": {"on_each_member's_sign": {"agree": 3, "disagree": 0}, "on_each_pair's_order": {"agree": 3, "disagree": 0}, "mean_difference": -0.0267, "mean_absolute_difference_as_percent_of_the_mean_size": 1.0, "mean_absolute_difference_in_changes_between_members_as_percent_of_their_mean_size": 2.1}, "CCSD(T) against ωB97M-V": {"on_each_member's_sign": {"agree": 3, "disagree": 0}, "on_each_pair's_order": {"agree": 3, "disagree": 0}, "mean_difference": -0.0167, "mean_absolute_difference_as_percent_of_the_mean_size": 0.9, "mean_absolute_difference_in_changes_between_members_as_percent_of_their_mean_size": 1.5}}}, {"quantity": "the threshold at 0 K of dissociative ionisation, in eV", "methods_and_checks": ["A threshold is the least energy that an electron has to bring for the parts at rest, with no barrier or resonance calculated, and a negative one means that the step gives out energy. Single points in PySCF, in a triple-zeta basis with diffuse functions (quadruple zeta for CCSD(T)), on ωB97X-D3(BJ) structures, with a shared spin–orbit shift and, unless the value is vertical, zero-point energy. A member may never have been made. Each ion has the lowest form that any start reached. Other isomers weren't searched for, and may lie lower. The check that follows covers only the members that are marked as within it. On 16 measured thresholds of dissociative ionisation (of halomethanes, three hydrides and three carbonyls), ωB97M-V is off by a mean of 0.25 eV (2.1%), which passes the limit of 3% that was set beforehand, as do its trends."], "members": [{"member": "e⁻ + Si(O)MeF → SiOF⁺ + CH3 + 2 e⁻ (X = Me)", "ωB97M-V": 13.88, "PBE0-D3(BJ)": 13.92, "r²SCAN-D4": 13.71, "B2GP-PLYP-D3(BJ)": 13.73, "CCSD(T)": 13.78}, {"member": "e⁻ + SiOFBr → SiOF⁺ + Br + 2 e⁻ (X = Br)", "ωB97M-V": 13.68, "PBE0-D3(BJ)": 13.87, "r²SCAN-D4": 13.86, "B2GP-PLYP-D3(BJ)": 13.65, "CCSD(T)": 13.67}, {"member": "e⁻ + SiOF(OH) → SiOF⁺ + OH + 2 e⁻ (X = OH, hydroxo)", "ωB97M-V": 15.38, "PBE0-D3(BJ)": 15.37, "r²SCAN-D4": 15.33, "B2GP-PLYP-D3(BJ)": 15.31, "CCSD(T)": 15.38}], "agreement": {"margin": 0.05, "all methods": {"on_each_member's_sign": {"agree": 3, "disagree": 0}, "on_each_pair's_order": {"agree": 2, "disagree": 1}}, "PBE0-D3(BJ) against ωB97M-V": {"on_each_member's_sign": {"agree": 3, "disagree": 0}, "on_each_pair's_order": {"agree": 2, "disagree": 0, "too_close_to_tell": 1}, "mean_difference": 0.0733, "mean_absolute_difference_as_percent_of_the_mean_size": 0.6, "mean_absolute_difference_in_changes_between_members_as_percent_of_their_mean_size": 11.8}, "r²SCAN-D4 against ωB97M-V": {"on_each_member's_sign": {"agree": 3, "disagree": 0}, "on_each_pair's_order": {"agree": 2, "disagree": 1}, "mean_difference": -0.0133, "mean_absolute_difference_as_percent_of_the_mean_size": 0.9, "mean_absolute_difference_in_changes_between_members_as_percent_of_their_mean_size": 20.6}, "B2GP-PLYP-D3(BJ) against ωB97M-V": {"on_each_member's_sign": {"agree": 3, "disagree": 0}, "on_each_pair's_order": {"agree": 3, "disagree": 0}, "mean_difference": -0.0833, "mean_absolute_difference_as_percent_of_the_mean_size": 0.6, "mean_absolute_difference_in_changes_between_members_as_percent_of_their_mean_size": 7.1}, "CCSD(T) against ωB97M-V": {"on_each_member's_sign": {"agree": 3, "disagree": 0}, "on_each_pair's_order": {"agree": 3, "disagree": 0}, "mean_difference": -0.0367, "mean_absolute_difference_as_percent_of_the_mean_size": 0.3, "mean_absolute_difference_in_changes_between_members_as_percent_of_their_mean_size": 5.9}}}, {"quantity": "the threshold at 0 K of dissociative attachment, with the electron on what remains, in eV", "methods_and_checks": ["A threshold is the least energy that an electron has to bring for the parts at rest, with no barrier or resonance calculated, and a negative one means that the step gives out energy. Single points in PySCF, in a triple-zeta basis with diffuse functions (quadruple zeta for CCSD(T)), on ωB97X-D3(BJ) structures, with a shared spin–orbit shift and, unless the value is vertical, zero-point energy. A member may never have been made. Each ion has the lowest form that any start reached. Other isomers weren't searched for, and may lie lower. Thresholds of attachment aren't checked against measurements."], "members": [{"member": "e⁻ + Si(O)MeF → SiOF⁻ + CH3 (X = Me)", "ωB97M-V": 0.82, "PBE0-D3(BJ)": 0.88, "r²SCAN-D4": 0.8, "B2GP-PLYP-D3(BJ)": 0.85, "CCSD(T)": 0.81}, {"member": "e⁻ + SiOFBr → SiOF⁻ + Br (X = Br)", "ωB97M-V": 0.62, "PBE0-D3(BJ)": 0.83, "r²SCAN-D4": 0.95, "B2GP-PLYP-D3(BJ)": 0.77, "CCSD(T)": 0.7}, {"member": "e⁻ + SiOF(OH) → SiOF⁻ + OH (X = OH, hydroxo)", "ωB97M-V": 2.32, "PBE0-D3(BJ)": 2.33, "r²SCAN-D4": 2.43, "B2GP-PLYP-D3(BJ)": 2.43, "CCSD(T)": 2.41}], "agreement": {"margin": 0.05, "all methods": {"on_each_member's_sign": {"agree": 3, "disagree": 0}, "on_each_pair's_order": {"agree": 2, "disagree": 1}}, "PBE0-D3(BJ) against ωB97M-V": {"on_each_member's_sign": {"agree": 3, "disagree": 0}, "on_each_pair's_order": {"agree": 2, "disagree": 0, "too_close_to_tell": 1}, "mean_difference": 0.0933, "mean_absolute_difference_as_percent_of_the_mean_size": 7.4, "mean_absolute_difference_in_changes_between_members_as_percent_of_their_mean_size": 11.8}, "r²SCAN-D4 against ωB97M-V": {"on_each_member's_sign": {"agree": 3, "disagree": 0}, "on_each_pair's_order": {"agree": 2, "disagree": 1}, "mean_difference": 0.14, "mean_absolute_difference_as_percent_of_the_mean_size": 12.2, "mean_absolute_difference_in_changes_between_members_as_percent_of_their_mean_size": 20.6}, "B2GP-PLYP-D3(BJ) against ωB97M-V": {"on_each_member's_sign": {"agree": 3, "disagree": 0}, "on_each_pair's_order": {"agree": 3, "disagree": 0}, "mean_difference": 0.0967, "mean_absolute_difference_as_percent_of_the_mean_size": 7.7, "mean_absolute_difference_in_changes_between_members_as_percent_of_their_mean_size": 7.1}, "CCSD(T) against ωB97M-V": {"on_each_member's_sign": {"agree": 3, "disagree": 0}, "on_each_pair's_order": {"agree": 3, "disagree": 0}, "mean_difference": 0.0533, "mean_absolute_difference_as_percent_of_the_mean_size": 4.8, "mean_absolute_difference_in_changes_between_members_as_percent_of_their_mean_size": 5.9}}}]}